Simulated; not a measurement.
{"formula": "Sc5Pd6Al", "space_group": "Immm", "property": "electric field gradients and quadrupole couplings", "method": {"name": "r²SCAN", "program": "our DFT code", "known_error": "In our tests on 74 crystals, 83 quadrupole couplings of various elements lay typically 10% from the measured ones, and within 25% four times in five, though small ones can be far off."}, "notes": ["The gradients are for atoms at rest. Vzz is the tensor's principal value of largest size. A coupling is the size of eQVzz/h, for the isotope's tabulated quadrupole moment Q (Stone, IAEA, INDC(NDS)-0833, 2021). A site's number counts its element's sites in the structure's order."], "caution": "Some of these results are doubtful; see the notes after them.", "structure": {"cell": {"a": 4.609, "b": 6.499, "c": 13.812}, "sites": [["Sc", "2a", 0, 0, 0], ["Sc", "4i", 0, 0, 0.3366], ["Sc", "4j", 0.5, 0, 0.168], ["Pd", "4h", 0, 0.2473, 0.5], ["Pd", "8l", 0, 0.2549, 0.1624], ["Al", "2d", 0.5, 0, 0.5]], "relaxed_in": "r²SCAN", "starting_structure": "a calculated one from the Alexandria database"}, "values": {"sites": {"Sc1": {"Vzz_1e21_V_per_m2": -0.87, "asymmetry": 0.11, "isotope": "45Sc", "quadrupole_coupling_size_MHz": 4.64, "highest_NQR_line_MHz": 0.993}, "Sc2": {"Vzz_1e21_V_per_m2": 0.06, "asymmetry": 0.19, "isotope": "45Sc", "quadrupole_coupling_size_MHz": 0.312, "highest_NQR_line_MHz": 0.067}, "Sc3": {"Vzz_1e21_V_per_m2": -0.2, "asymmetry": 0.54, "isotope": "45Sc", "quadrupole_coupling_size_MHz": 1.04, "highest_NQR_line_MHz": 0.217}, "Pd1": {"Vzz_1e21_V_per_m2": 4.71, "asymmetry": 0.89, "isotope": "105Pd", "quadrupole_coupling_size_MHz": 75.1, "highest_NQR_line_MHz": 20.2}, "Pd2": {"Vzz_1e21_V_per_m2": -4.21, "asymmetry": 0.04, "isotope": "105Pd", "quadrupole_coupling_size_MHz": 67.2, "highest_NQR_line_MHz": 20.2}, "Al": {"Vzz_1e21_V_per_m2": -0.31, "asymmetry": 0.72, "Vzz_axis": "along c", "isotope": "27Al", "quadrupole_coupling_size_MHz": 1.09, "highest_NQR_line_MHz": 0.301}}}, "ground_state": {"method": "r²SCAN", "program": "our DFT code", "energy_above_hull_meV_per_atom": 24, "magnetic_order": "none"}, "notes_on_the_results": {"notes": ["At Al, a coarser mesh of k-points changes the gradient by 8%.", "By Löwdin's projections, Al's p orbital along the axis of Vzz holds 0.88 electrons, and the two across it 0.86 each on average. These counts move charge from anions to cations, so they compare only between sites with like neighbours, and to about 0.03 electron. In our tests an imbalance of under 0.2 electron followed the gradient poorly.", "The gradient at Pd1 and Pd2 is what is left of large parts that cancel. In our repeats of gradients over 0.3 × 10²¹ V/m² that passed our other checks, our DFT code's and VASP's sizes differed by over a quarter at 3 of 36 sites of Pd and 12 of 55 of Pt.", "At Sc1, Sc2, Sc3, Pd1 and Pd2, a coarser mesh of k-points may change the gradient by up to a quarter, or by 0.04 × 10²¹ V/m² where it is small.", "Where the asymmetry is near 1, Vzz's sign and axis say little."]}, "run_times": {"this_property": ["Our DFT code, r²SCAN single point with electric field gradients, 2 runs (12 atoms): 11 s (480 k-points) and 16 s (960 k-points) on 16 vCPUs.", "Our DFT code, r²SCAN single point (12 atoms, 480 k-points): 15 s on 16 vCPUs (AMD EPYC).", "Together these used 11 vCPU-minutes."]}}